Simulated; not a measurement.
{"formula": "La5InTe8", "space_group": "I-4", "property": "large polarons", "method": {"name": "r²SCAN+rVV10, by Fröhlich's model and Feynman's solution of it, from the band masses, the Born charges and the vibrations at Γ, with the response to a field in r²SCAN", "program": "dft", "known_error": "In our tests on six simple semiconductors and halides, the electrons' coupling lay within 20% of the value that follows from measurements in five (listed by Devreese, arXiv:cond-mat/0004497) and was half of it in CuCl (whose measured phonon we took from memory), and holes, edges of d or f bands and compounds of Pb, Bi or Po weren't tested."}, "notes": ["Spin–orbit coupling is left out. Where an edge is made of the levels of In or Te, other than s levels, it can change that carrier's mass severalfold, and the other values change with the mass.", "Masses are in electron masses, at the polar phonons' energy from each band edge, and α is the Fröhlich coupling. The model leaves out short-range forces, which can trap a carrier whatever its α.", "Here k is in the reciprocal vectors of the cell that is given.", "The remaining notes are on the crystal's structure and ground state.", "Without spin–orbit coupling, a narrow gap in r²SCAN+rVV10 of a compound of Sb, Te, Hg or Tl can be too wide as well as too narrow."], "caution": "Some of these results are doubtful; see the notes after them.", "structure": {"cell": {"a": 9.718, "c": 9.682}, "sites": [["La", "2a", 0, 0, 0], ["La", "8g", 0.1297, 0.2473, 0.6214], ["In", "2c", 0, 0.5, 0.25], ["Te", "8g", 0.0753, 0.3223, 0.9421], ["Te", "8g", 0.0769, 0.1697, 0.2981]], "relaxed_in": "r²SCAN+rVV10", "starting_structure": "a guess, made by putting other elements into another crystal's structure, and relaxing or resizing it with learned potentials"}, "values": {"electron_frohlich_coupling": 0.962, "electron_polaron_binding_meV": 17, "electron_polaron_mass_m_e": 0.68, "hole_frohlich_coupling": 1.01, "hole_polaron_binding_meV": 18, "hole_polaron_mass_m_e": 0.73, "mean_longitudinal_polar_phonon_meV": 18}, "ground_state": {"method": "r²SCAN+rVV10", "program": "dft", "energy_above_hull_meV_per_atom": 20, "magnetic_order": "none"}, "notes_on_the_results": {"notes": ["ε∞ is 11.63 and ε₀ is 24.5, and 1/ε∞ − 1/ε₀, as a mean over directions, is 0.0451. The longitudinal polar modes that screen most lie between 12 and 20 meV.", "Electrons, at Γ: the conductivity mass is 0.57, and α uses ⟨√m⟩² = 0.58. Summed over the polar modes, α is 0.96, and with a mean phonon of 18 meV the length √(ħ/2mω) is 19.4 Å. The polaron is bound by 17.1 meV, and its mass is 0.68.", "Holes, at the zone-boundary point k = (0.5, 0.5, 0): the conductivity mass is 0.61, and α uses ⟨√m⟩² = 0.64. Summed over the polar modes, α is 1.01, and with a mean phonon of 18 meV the length √(ħ/2mω) is 18.5 Å. The polaron is bound by 18.0 meV, and its mass is 0.73.", "With so narrow a calculated gap, ε∞ and a light band's mass can be far off, and the polarons' values with them."]}, "run_times": {"this_property": ["r²SCAN+rVV10 finite-difference Γ-point phonons with their ground state (14 atoms, 4×4×4 k-mesh): 5.2 min on 16 vCPUs (Intel Xeon).", "r²SCAN DFPT permittivity and Born charges with their ground state (14 atoms, 4×4×4 k-mesh, further k-points of its own for the field's response): 90 s on 16 vCPUs (Intel Xeon).", "r²SCAN+rVV10 single point with band energies, 2 runs (14 atoms, 4×4×4 k-mesh): 50 s (bands at 49 k-points) and 64 s (bands at 91 k-points) on 16 vCPUs (Intel Xeon).", "Together these used 2.3 vCPU-hours."]}}